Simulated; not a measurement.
{"series": "SiH2OCH(CH3)2* → SiHOCH(CH3)2* + H*, on the clean faces of conductors", "what_changes": "the face", "about": "These values are gathered from the members' own records, and the series may have further members that aren't given here. A pair of members is compared in the methods that have both. The methods disagree on it if two put it in opposite orders, each by more than any stated margin, and it's otherwise too close to tell if one is within that margin. Signs are counted likewise. A percentage is null where the mean size is within the margin. Agreement between methods doesn't show that they're right.", "quantities": [{"quantity": "the reaction's energy, in eV", "methods_and_checks": ["Plane-wave PAW DFT. rev-vdW-DF2 made the structures and vibrations, from starts that learned potentials proposed, and r²SCAN+rVV10, optB88-vdW and RPBE are single points on those structures. optB88-vdW is close kin to rev-vdW-DF2, so their agreement shows little, and RPBE has no dispersion, so it binds large fragments too weakly. A star marks what is adsorbed. Each fragment is alone in its cell on a clean face, where a film that grows is crowded and rough. Energies are electronic, with no zero-point energy unless they say so. Against 9 binding energies of H, O and small molecules on Ru, Rh and Ir, derived from measurements, the mean absolute error was 0.33 eV (29% of the mean size) in rev-vdW-DF2, 0.49 (43%) in r²SCAN+rVV10, 0.33 (29%) in optB88-vdW and 0.29 (25%) in RPBE. In rev-vdW-DF2, all of them were too strong. RPBE's error is mostly that of NH₃ and two alkanes, which it binds too weakly or not at all. In rev-vdW-DF2, 7 differences between them of over 0.2 eV (0.61 on average) were 25% off, and 100% had the right sign. So rev-vdW-DF2 missed our pass mark (0.2 eV and 25%, with differences under 50% off and 85% right in sign). Trends between faces are barely tested. No measured case had a halogen, a precursor or a large ligand, or was on Mo or a compound."], "members": [{"member": "C49-TiSi₂(021)", "note": "SiHOCH(CH3)2* moves an atom of the slab by 1.03 Å, so it doesn't simply lie on the face as that was cut.", "rev-vdW-DF2": -0.06, "r²SCAN+rVV10": -0.09, "optB88-vdW": -0.05, "RPBE": 0.27}, {"member": "C54-TiSi₂(111)", "rev-vdW-DF2": -0.06, "r²SCAN+rVV10": -0.11, "optB88-vdW": -0.01, "RPBE": -0.13}, {"member": "C54-TiSi₂(131)", "rev-vdW-DF2": 0.08, "r²SCAN+rVV10": 0.11, "optB88-vdW": 0.1, "RPBE": 0.11}, {"member": "Ti₅Si₃(0001)", "note": "SiH2OCH(CH3)2* has no spin in r²SCAN+rVV10, which would make the slab a stronger magnet. Its energy includes rev-vdW-DF2's change with spin less the clean slab's, of -0.01 eV. SiH2OCH(CH3)2* had the program's warning on its electronic state: unconfirmed state. SiHOCH(CH3)2* has no spin in r²SCAN+rVV10, which would make the slab a stronger magnet. Its energy includes rev-vdW-DF2's change with spin less the clean slab's, of -0.01 eV. SiHOCH(CH3)2* had the program's warning on its electronic state: unconfirmed state. H* has no spin in r²SCAN+rVV10, which would make the slab a stronger magnet. Its energy includes rev-vdW-DF2's change with spin less the clean slab's, of -0.03 eV. H* had the program's warning on its electronic state: changed order, unconfirmed state.", "rev-vdW-DF2": -0.77, "r²SCAN+rVV10": -0.77, "RPBE": -0.67}]}, {"quantity": "the barrier, as the rise from the reactants to the highest of them, the top and the products, in eV", "methods_and_checks": ["Plane-wave PAW DFT. rev-vdW-DF2 made the structures and vibrations, from starts that learned potentials proposed, and r²SCAN+rVV10, optB88-vdW and RPBE are single points on those structures. optB88-vdW is close kin to rev-vdW-DF2, so their agreement shows little, and RPBE has no dispersion, so it binds large fragments too weakly. A star marks what is adsorbed. Each fragment is alone in its cell on a clean face, where a film that grows is crowded and rough. Energies are electronic, with no zero-point energy unless they say so. Against 15 barriers of small molecules on Ru, Rh, Ir and NiAl, derived from measurements (three are those of functionals that match molecular beams, one of them RPBE), the mean absolute error was 0.41 eV (46% of the mean size) in rev-vdW-DF2, 0.50 (55%) in r²SCAN+rVV10, 0.35 (39%) in optB88-vdW and 0.16 (18%) in RPBE. On average rev-vdW-DF2 put the 7 from the gas 0.56 eV (77%) too low, the 5 splittings on the surface 0.29 eV (31%) too low and the 3 recombinations 0.28 eV (22%) too high. In rev-vdW-DF2, 29 differences between them of over 0.2 eV (0.87 on average) were 58% off, and 86% had the right sign. So rev-vdW-DF2 missed our pass mark (0.2 eV and 25%, with differences under 50% off and 85% right in sign). RPBE met it. Trends between faces are barely tested. No measured case had a halogen, a precursor or a large ligand, or was on Mo or a silicide."], "members": [{"member": "C49-TiSi₂(021)", "note": "SiHOCH(CH3)2* moves an atom of the slab by 1.03 Å, so it doesn't simply lie on the face as that was cut.", "rev-vdW-DF2": 0.47, "r²SCAN+rVV10": 0.55, "optB88-vdW": 0.52, "RPBE": 0.52}, {"member": "C54-TiSi₂(111)", "rev-vdW-DF2": 0.42, "r²SCAN+rVV10": 0.37, "optB88-vdW": 0.51, "RPBE": 0.44}, {"member": "C54-TiSi₂(131)", "r²SCAN+rVV10": 0.78, "optB88-vdW": 0.74, "RPBE": 0.75}, {"member": "Ti₅Si₃(0001)", "note": "SiH2OCH(CH3)2* has no spin in r²SCAN+rVV10, which would make the slab a stronger magnet. Its energy includes rev-vdW-DF2's change with spin less the clean slab's, of -0.01 eV. SiH2OCH(CH3)2* had the program's warning on its electronic state: unconfirmed state. SiHOCH(CH3)2* has no spin in r²SCAN+rVV10, which would make the slab a stronger magnet. Its energy includes rev-vdW-DF2's change with spin less the clean slab's, of -0.01 eV. SiHOCH(CH3)2* had the program's warning on its electronic state: unconfirmed state. H* has no spin in r²SCAN+rVV10, which would make the slab a stronger magnet. Its energy includes rev-vdW-DF2's change with spin less the clean slab's, of -0.03 eV. H* had the program's warning on its electronic state: changed order, unconfirmed state. The top has no spin in r²SCAN+rVV10, which would make the slab a stronger magnet. Its energy includes rev-vdW-DF2's change with spin less the clean slab's, of -0.01 eV. The top had the program's warning on its electronic state: unconfirmed state. ", "rev-vdW-DF2": 0.65, "optB88-vdW": 0.75, "RPBE": 0.75}]}]}